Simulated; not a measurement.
{"formula": "AgGa6Sn", "space_group": "P-1", "property": "relaxed structure and formation energy", "method": {"name": "r²SCAN", "program": "dft", "known_error": "On alloys and other crystals with few anions or none in our tests, it missed measured formation enthalpies by 0.05 eV per atom and volumes by 1.5% on average. Its competing phases and elements may have used any of our builds. Put on one zero, their energies agreed within 0.13 meV per atom in nine of ten, but about one magnetic run in fifty ended in another state."}, "notes": ["The values with spin–orbit coupling rest on a further run, with no atom moved. All the others leave it out.", "The hull is built from a list of measured and predicted phases of these elements, in the same method. Most of those were relaxed by a learned potential and then loosely by DFT, which in a few left the potential's cell as it was.", "In our tests the cohesive energies of 22 transition metals missed by 0.4 eV per atom on average, and a compound carries its elements' errors in proportion.", "The states at the Fermi level are averaged over about 0.1 eV.", "A label such as Ga1 counts that element's sites, in the structure's order.", "The formation energy is relative to fcc Ag, α-Ga and grey Sn.", "Our list of phases has no other structure of this formula, so none was compared.", "r²SCAN puts grey tin, the reference for Sn, about 0.1 eV per atom too far below white tin, the metal (against the real difference in Mehl et al., arXiv:2010.07168). So a metal's formation energy can be about 0.1 eV too high for each Sn atom, as our fit to measured intermetallics also finds, with a wide scatter. That changes its energy above the hull only where elemental Sn is a competing phase."], "structure": {"cell": {"a": 4.444, "b": 5.49, "c": 6.824, "alpha": 91.43, "beta": 90.91, "gamma": 69.9}, "sites": [["Ag", "1a", 0, 0, 0], ["Ga", "2i", 0.2424, 0.8949, 0.6398], ["Ga", "2i", 0.2794, 0.3716, 0.0996], ["Ga", "2i", 0.4461, 0.773, 0.2635], ["Sn", "1g", 0, 0.5, 0.5]], "relaxed_in": "r²SCAN", "before_relaxation": {"source": "a calculated one from the Alexandria database", "space_group": "P-1", "cell": {"a": 4.41, "b": 5.507, "c": 7.165, "alpha": 87.25, "beta": 86.56, "gamma": 68.55}, "sites": [["Ag", "1a", 0, 0, 0], ["Ga", "2i", 0.2541, 0.8852, 0.6381], ["Ga", "2i", 0.2722, 0.3708, 0.1011], ["Ga", "2i", 0.4521, 0.7703, 0.2583], ["Sn", "1g", 0, 0.5, 0.5]]}}, "values": {"formation_energy_eV_per_atom": 0.13, "energy_above_hull_meV_per_atom": 133, "cohesive_energy_eV_per_atom": 2.77, "band_gap_eV": 0.0, "states_at_fermi_level_per_eV_per_atom": 0.36, "unenhanced_sommerfeld_coefficient_mJ_per_K2_per_mol_of_atoms": 0.84, "density_g_per_cm3": 6.85, "volume_Å3_per_atom": 19.54, "magnetic_order": "none", "formation_energy_with_spin_orbit_eV_per_atom": 0.131, "band_gap_with_spin_orbit_eV": 0.0, "states_at_fermi_level_with_spin_orbit_per_eV_per_atom": 0.36, "dimensions_of_bonding": 3, "is_polar": false, "nearest_neighbours_Å": {"Ag–Ga": 2.65, "Ga–Ga": 2.71, "Ga–Sn": 2.87}, "neighbours": {"Ag": "10 Ga (6 at 2.65 to 2.79 and 4 at 3.22 to 3.32 Å)", "Ga1": "1 Ag at 2.67 Å, 5 Ga at 2.71 to 3.05 Å and 3 Sn (1 at 2.87, 1 at 3.28 and 1 at 3.45 Å)", "Ga2": "6 Ga (4 at 2.75 to 2.77 and 2 at 3.12 to 3.33 Å), 3 Ag (1 at 2.79, 1 at 3.22 and 1 at 3.32 Å) and 1 Sn at 2.99 Å", "Ga3": "1 Ag at 2.65 Å, 6 Ga at 2.71 to 3.33 Å and 2 Sn at 2.89 and 3.32 Å", "Sn": "12 Ga at 2.87 to 3.45 Å [distorted cuboctahedron]"}, "lowest_mixture_of_other_formulas": [{"formula": "Ga", "share_of_atoms": 0.708}, {"formula": "Ag3Ga", "space_group": "R3", "share_of_atoms": 0.167, "formation_energy_eV_per_atom": -0.014, "structure_is_by_analogy": true}, {"formula": "Sn", "share_of_atoms": 0.125}], "energy_above_that_mixture_meV_per_atom": 133}, "notes_on_the_results": {"notes": ["DFT reaches this structure both by itself and after a learned potential has taken the relaxation's first steps. No distortion of lower symmetry was looked for, except any that an order of spins or orbitals brings, so the crystal may be unstable against one.", "No moments survive from a start with parallel spins."]}, "run_times": {"relaxation_and_ground_state": ["The learned potential PET-MAD, first guess at the structure, which DFT may not use (8 atoms): 13 s on 4 vCPUs (AMD EPYC).", "r²SCAN single point, 4 runs (8 atoms): from 10 s (216 k-points, light settings) to 15 s (60 k-points, spin-polarised) on 4 vCPUs (AMD EPYC), summing to 51 s.", "r²SCAN single point, 4 runs (8 atoms): from 10 s (216 k-points, spin-polarised, light settings) to 15 s (540 k-points) on 16 vCPUs (AMD EPYC), summing to 50 s.", "r²SCAN relaxation, 6 runs (8 atoms): from 10 s (96 k-points, 8 steps) to 39 s (576 k-points, 10 steps) on 16 vCPUs, summing to 2.1 min.", "r²SCAN single point with band energies (8 atoms, 280 k-points, bands at 706 k-points): 16 s on 16 vCPUs (AMD EPYC).", "r²SCAN single point with density of states (8 atoms, 140 k-points, 1,120-point k-mesh for the density of states): 12 s on 16 vCPUs (AMD EPYC).", "r²SCAN+SOC single point with density of states (8 atoms, 140 k-points, 1,120-point k-mesh for the density of states): 55 s on 16 vCPUs (Intel Xeon).", "Together these used 74 vCPU-minutes."]}}